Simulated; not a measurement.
{"material": "amorphous Hf₈₉Al₁₁ oxide", "family": "amorphous high-κ oxides", "design": {"base": "Hf", "second": "Al", "second_percent": 11, "third": null, "third_percent": 0, "fourth": null, "fourth_percent": 0, "nitrogen": 0}, "nominal_atomic_percent": {"Al": 3.74, "Hf": 30.22, "O": 66.04}, "method": "One cell of this glass, which learned potentials quenched from the melt and DFT then relaxed. One cell's values scatter about the glass's. Springs kept the hot anions from pairing. So fast a quench leaves more disorder than a real glass has, and the composition may really crystallise or unmix. VASP then calculated the cells in r²SCAN+rVV10 at one k-point, without spin. A cell counts as relaxed if no force is over 0.15 eV/Å. A learned potential proposes how the ions follow a strain or a field, and directions in which it slides are pinned. That can leave one cell's modulus a fifth too high. The moduli are Voigt's averages, an upper bound. Neighbours are counted within 1.32 times the cation's usual distance to its three nearest anions, and their means are over the cations. The mean bond length averages each kind of bond's median. The formation energy is from the elements' crystals and molecules, whose runs had their own cutoff and k-meshes, with no correction. The electrons' responses are plain r²SCAN's. The spectrum is of independent electrons on a finer mesh, with the empty bands raised by HSE06's shift. Tauc's line is fitted where α is 30,000 to 200,000 per cm, and no gap is given where it ends well below the cells' lowest transitions. The index is at 633 nm, from ε∞ in a finite field, with that spectrum's dispersion.", "check_against_measurements": {"summary": "Against measurements on dense films and bulk glasses of oxides and oxynitrides, this method's mean error, and its root-mean-square error in a change, were: density 1% low and 5% (45 cases); Young's modulus 18% low and 21% (29 cases); index 1% high and 3% (34 cases); dielectric constant κ 3% low and 37% (76 cases); Tauc gap 13% low and 23% (31 cases, and 1 with no value). Over amorphous materials of all sorts, they were 1% high and 2% for 50 bond lengths, and 1% high and 13% for 53 coordination numbers. No formation energy or thermal conductivity was compared.", "properties": {"density": {"bar": "met", "least_change_taken_as_resolved": "12%"}, "Young's modulus": {"bar": "missed, with an error in a change of 21% (23% among films), against a bar of 11% and 64% for predicting no change", "least_change_taken_as_resolved": "26%"}, "refractive index": {"bar": "missed, with an error in a change of 4.1% among films, against a bar of 3.5% and 19% for predicting no change", "least_change_taken_as_resolved": "7%"}, "dielectric constant κ": {"bar": "missed, with an error in a change of 37% (45% among films), against a bar of 15% and 90% for predicting no change", "least_change_taken_as_resolved": "57%"}, "Tauc gap": {"bar": "missed, with an error in a change of 23%, against a bar of 9% and 39% for predicting no change", "least_change_taken_as_resolved": "26%"}, "mean bond length": {"bar": "missed, with an error in a change of 2.7% among films, against a bar of 2% and 22% for predicting no change", "least_change_taken_as_resolved": "4%"}, "mean coordination number": {"bar": "missed, with an error in a change of 13% (15% among films), against a bar of 10% and 69% for predicting no change", "least_change_taken_as_resolved": "17%"}}}, "atoms_in_the_cell": {"Al": 4, "Hf": 30, "O": 66}, "density_g_per_cm3": 9.368, "youngs_modulus_gpa": 168.586, "mean_coordination": 6.559, "mean_bond_length_angstrom": 2.098, "formation_energy_ev_per_atom": -3.693, "static_dielectric_constant": 19.634, "refractive_index": 2.097, "tauc_gap_ev": 5.331, "bulk_modulus_gpa": 155.338, "shear_modulus_gpa": 63.901, "electronic_dielectric_constant": 4.273, "hse06_gap_between_levels_at_gamma_ev": 5.28, "failures": [], "structure_from_the_learned_potential": {"cubic_cell_side_angstrom": 10.529, "positions_angstrom": {"Al": [[1.991, 9.29, 7.377], [3.137, 8.835, 3.674], [4.872, 7.659, 6.127], [8.332, 5.982, 8.147]], "Hf": [[8.719, 9.057, 0.62], [4.613, 0.479, 6.149], [6.209, 9.146, 3.91], [9.686, 0.349, 8.635], [10.425, 3.54, 9.801], [1.148, 0.533, 1.073], [2.459, 5.217, 0.995], [9.12, 8.791, 5.773], [7.528, 1.76, 0.612], [5.34, 4.671, 2.143], [6.475, 2.548, 4.15], [5.507, 4.078, 9.452], [2.108, 1.808, 7.997], [4.651, 0.692, 9.639], [9.945, 3.57, 2.992], [7.908, 5.784, 4.812], [2.506, 3.959, 4.4], [0.662, 7.526, 10.063], [8.106, 5.516, 0.646], [10.458, 7.035, 2.819], [7.222, 1.854, 7.718], [9.159, 0.214, 3.222], [5.559, 8.175, 0.911], [6.864, 8.965, 8.336], [10.041, 3.583, 6.261], [1.581, 0.902, 4.485], [1.523, 6.838, 5.686], [3.681, 7.218, 8.979], [4.886, 4.699, 6.417], [4.15, 0.932, 2.316]], "O": [[7.865, 10.191, 4.598], [9.139, 1.962, 7.062], [7.594, 7.754, 4.598], [2.945, 9.981, 5.222], [3.488, 5.003, 2.834], [0.838, 0.204, 7.492], [8.768, 2.262, 9.473], [9.283, 3.782, 1.034], [4.487, 9.238, 2.364], [6.405, 1.622, 5.924], [6.525, 4.587, 3.834], [8.915, 5.565, 2.874], [1.378, 3.646, 0.523], [0.95, 4.944, 5.773], [6.038, 6.167, 5.862], [3.271, 5.541, 5.539], [4.079, 6.877, 0.419], [8.358, 10.074, 7.244], [9.202, 0.477, 1.079], [5.252, 2.678, 2.569], [9.948, 6.947, 4.872], [9.758, 8.93, 9.299], [2.088, 8.535, 9.035], [9.596, 8.859, 2.692], [1.355, 6.872, 1.362], [0.973, 4.804, 3.021], [7.102, 9.149, 2.02], [2.626, 1.935, 6.063], [4.215, 4.268, 0.439], [8.173, 7.581, 7.396], [7.715, 10.491, 9.717], [4.284, 5.269, 8.296], [0.667, 9.264, 0.702], [0.554, 8.32, 6.686], [2.783, 2.183, 3.319], [5.676, 9.29, 6.02], [3.096, 7.79, 6.816], [4.558, 3.282, 5.07], [2.259, 10.292, 2.829], [7.881, 1.873, 2.753], [6.783, 3.844, 0.779], [0.604, 2.77, 4.724], [7.223, 7.99, 10.146], [0.694, 1.411, 9.761], [4.551, 7.88, 4.356], [5.814, 0.314, 7.931], [3.335, 0.029, 7.838], [1.989, 6.026, 9.577], [5.696, 0.757, 0.924], [4.863, 9.149, 9.809], [5.385, 7.63, 7.894], [6.291, 3.635, 7.503], [9.438, 7.108, 0.859], [6.452, 6.343, 1.602], [8.695, 3.593, 4.618], [1.77, 7.661, 3.875], [0.223, 1.528, 2.69], [8.664, 5.072, 6.669], [9.633, 5.493, 9.364], [10.409, 10.322, 4.804], [5.254, 0.542, 4.049], [7.097, 5.429, 9.328], [3.809, 2.435, 8.815], [3.088, 0.807, 0.513], [0.752, 3.358, 7.951], [6.208, 2.156, 9.541]]}}, "structure_relaxed_by_dft": {"cubic_cell_side_angstrom": 10.494, "positions_angstrom": {"Al": [[1.985, 9.254, 7.367], [3.126, 8.802, 3.651], [4.858, 7.632, 6.107], [8.3, 5.971, 8.117]], "Hf": [[8.72, 9.026, 0.619], [4.607, 0.513, 6.12], [6.188, 9.112, 3.9], [9.659, 0.341, 8.607], [10.397, 3.541, 9.77], [1.136, 0.528, 1.069], [2.439, 5.194, 1.017], [9.088, 8.765, 5.75], [7.519, 1.776, 0.611], [5.315, 4.661, 2.148], [6.462, 2.534, 4.142], [5.472, 4.047, 9.412], [2.099, 1.806, 7.986], [4.65, 0.688, 9.615], [9.88, 3.545, 2.976], [7.881, 5.766, 4.812], [2.485, 3.938, 4.4], [0.63, 7.457, 9.997], [8.057, 5.519, 0.644], [10.428, 6.979, 2.811], [7.218, 1.828, 7.698], [9.114, 0.2, 3.205], [5.555, 8.16, 0.907], [6.837, 8.936, 8.307], [10.012, 3.562, 6.244], [1.559, 0.899, 4.46], [1.516, 6.812, 5.668], [3.664, 7.178, 8.955], [4.877, 4.671, 6.394], [4.135, 0.938, 2.307]], "O": [[7.832, 10.164, 4.594], [9.141, 1.931, 7.034], [7.573, 7.732, 4.565], [2.956, 9.967, 5.174], [3.464, 4.975, 2.841], [0.845, 0.195, 7.474], [8.745, 2.27, 9.428], [9.231, 3.767, 1.011], [4.479, 9.215, 2.36], [6.422, 1.599, 5.902], [6.467, 4.575, 3.855], [8.858, 5.521, 2.868], [1.361, 3.608, 0.561], [0.958, 4.916, 5.763], [6.032, 6.151, 5.858], [3.271, 5.522, 5.519], [4.07, 6.863, 0.428], [8.318, 10.053, 7.22], [9.191, 0.495, 1.058], [5.233, 2.677, 2.56], [9.91, 6.91, 4.862], [9.703, 8.866, 9.235], [2.078, 8.487, 9.012], [9.588, 8.822, 2.689], [1.356, 6.869, 1.336], [0.943, 4.817, 3.004], [7.104, 9.152, 2.017], [2.564, 1.95, 6.037], [4.186, 4.265, 0.44], [8.133, 7.554, 7.347], [7.693, 10.458, 9.685], [4.261, 5.244, 8.256], [0.607, 9.244, 0.657], [0.547, 8.29, 6.672], [2.767, 2.177, 3.303], [5.654, 9.267, 6.0], [3.081, 7.772, 6.786], [4.543, 3.198, 5.099], [2.243, 10.249, 2.794], [7.883, 1.894, 2.738], [6.744, 3.845, 0.78], [0.583, 2.776, 4.678], [7.214, 7.941, 10.118], [0.7, 1.426, 9.717], [4.538, 7.848, 4.339], [5.794, 0.317, 7.9], [3.323, 0.035, 7.809], [1.978, 5.963, 9.539], [5.69, 0.762, 0.934], [4.871, 9.124, 9.769], [5.361, 7.602, 7.87], [6.277, 3.61, 7.471], [9.411, 7.074, 0.885], [6.428, 6.34, 1.62], [8.644, 3.576, 4.614], [1.759, 7.635, 3.857], [0.223, 1.506, 2.689], [8.646, 5.044, 6.661], [9.617, 5.527, 9.331], [10.364, 10.283, 4.792], [5.254, 0.555, 4.028], [7.069, 5.403, 9.285], [3.831, 2.439, 8.752], [3.081, 0.812, 0.495], [0.755, 3.363, 7.926], [6.204, 2.143, 9.514]]}}, "run_times": ["melt and quench on the learned potential PET-MAD-S 1.6, 6 runs (98 to 103 atoms): 3,979 to 9,677 s each on 4 vCPUs (AMD EPYC, Intel Xeon).", "r²SCAN+rVV10 relaxation in VASP, 6 runs (98 to 103 atoms): 263 to 471 s each on 16 vCPUs (AMD EPYC, Intel Xeon).", "r²SCAN response to a field in VASP, 4 runs (100 to 103 atoms): 785 to 1,707 s each on 16 vCPUs (AMD EPYC, Intel Xeon).", "r²SCAN+rVV10 force constants in VASP, 4 runs (100 to 103 atoms): 533 to 1,133 s each on 16 vCPUs (AMD EPYC, Intel Xeon).", "r²SCAN+rVV10 elastic constants in VASP, 6 runs (98 to 103 atoms): 902 to 1,837 s each on 16 vCPUs (AMD EPYC, Intel Xeon).", "HSE06 levels in VASP, 4 runs (100 to 103 atoms): 156 to 307 s each on 16 vCPUs (AMD EPYC, Intel Xeon).", "r²SCAN optical spectrum in VASP, 4 runs (100 to 103 atoms): 487 to 559 s each on 16 vCPUs (AMD EPYC, Intel Xeon)."]}